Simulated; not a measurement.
{"formula": "CeO2", "space_group": "Fm-3m", "property": "point defect", "of": {"defect": "Tm on Ce's site"}, "method": {"name": "HSE06 supercell at one k-point, with the atoms relaxed from where r²SCAN left them after a search in PBEsol, and corrected for its size, with r²SCAN's changes of energy in a larger supercell of 117 atoms, with the 4f electrons of Tm held in the core, as many as Tm³⁺ has", "program": "VASP 6.6.1, with our DFT code for the band gap and the permittivities, and pydefect 0.10.1 for the correction", "known_error": "This sort of defect wasn't checked systematically, but donors' levels deeper than 0.1 eV were 0.3 eV from measured ones on average, and anion vacancies' 0.5 eV; any level at which the 4f shell of Tm gains or loses an electron is missing, and so is any charge that needs one; those tests had no larger supercell and no relaxation in the hybrid."}, "notes": ["This Tm has no valence electron left to give once the defect's charge is −1, so at +1 the further holes are on the host's atoms, some of which may have formed a new bond. Only the nearest neighbours are listed, so longer bonds may be left out.", "The remaining notes are on the crystal's structure and ground state.", "The gap in r²SCAN is typically 20 to 30% too narrow, by our tests."], "caution": "Some of these results are doubtful; see the notes after them.", "values": {"host_band_gap_eV": 3.51, "stable_charges": [2, 1, -1], "transition_levels": [{"charges": "+2/+1", "above_valence_band_eV": 1.06, "below_conduction_band_eV": 2.45}, {"charges": "+1/-1", "above_valence_band_eV": 1.26, "below_conduction_band_eV": 2.25}]}, "structure": {"cell": {"a": 5.438}, "sites": [["Ce", "4a", 0, 0, 0], ["O", "8c", 0.25, 0.25, 0.25]], "relaxed_in": "r²SCAN", "starting_structure": "a measured one from the Crystallography Open Database"}, "ground_state": {"method": "r²SCAN", "program": "our DFT code", "energy_above_hull_meV_per_atom": 0, "magnetic_order": "none"}, "notes_on_the_results": {"notes": ["Charges from +3 to −1 were calculated, in a supercell of 60 atoms whose images lie 10.2 Å apart. There, at one mean-value k-point, away from Γ, VASP relaxed 13 defect structures with PBEsol, and then, with r²SCAN, the best at each charge that the defect held. A relaxation stops, often at its first step in the second functional, once it is predicted to gain under 4 meV more in the first or 8 meV in the second, and that gain is counted. One that runs out of steps may have up to 50 meV left. The size correction (after Kumagai and Oba) uses a static permittivity of 29.", "VASP then relaxed the perfect cell and six of the defect's structures in HSE06, on the same lattice. The perfect cell's atoms hardly moved. The valence-band top is the perfect cell's highest level, moved by r²SCAN's step from its k-point to the true top, and the gap of 3.5 eV is HSE06's by our DFT code.", "With r²SCAN, VASP also relaxed the states that are stable or nearly so in a larger supercell, of 117 atoms whose images lie 12.8 Å apart, and corrected them likewise. That changed their energies by +0.10 eV at +2, +0.05 eV at +1, −0.12 eV at 0 and +0.03 eV at −1. HSE06 wasn't run in that cell, and its energies at those charges are given the same changes.", "As the Fermi level rises through the gap, the defect's charge goes from +2 to +1, then −1. (+2/+1) lies 1.06 eV above the valence-band top and 2.45 eV below the conduction-band bottom. (+1/−1) lies 1.26 eV above the valence-band top and 2.25 eV below the conduction-band bottom. It takes more than one electron at once (negative U), and there the charge 0 lies 0.46 eV higher.", "Counting from the valence-band top, the study from r²SCAN's energies, in the same gap, has (+2/+1) at 0.88 eV; (+1/−1) at 0.98 eV.", "At a charge of −1, it has 8 O at 2.37 Å, where Ce had 8 O at 2.35 Å. At a charge of +1, it has 8 O at 2.21 to 2.37 Å, where Ce had 8 O at 2.35 Å, and lies 0.3 Å off the site. At a charge of +2, with one unpaired electron and 85% of the atoms' spin on two O, it has 8 O at 2.16 to 2.38 Å, where Ce had 8 O at 2.35 Å, and lies 0.4 Å off the site.", "The defect's own relaxation in HSE06 gained 0.34 eV at +3, 0.09 eV at +2, 0.04 eV at +1, 0.05 eV at 0 and 0.01 eV at −1.", "The following capture's numbers are only for information, and aren't settled, since one of its two states isn't counted as stable. At a charge of 0 the defect can capture an electron from the conduction-band bottom, which frees 2.72 eV. The atoms then move, by 3.3 amu^½ Å in mass-weighted distance, and give 1.47 eV to phonons, so the emission peaks at 1.25 eV. Of that relaxation, 0.25 eV is the correction for the cell's size, mostly for the ions' polarisation beyond it. The motion and its forces are only those within the cell. By the forces that set off that motion, the phonons' mean energy is 48 meV, and so the Huang–Rhys factor is 31. That makes the band 0.62 eV wide at half its height in the cold, and 0.73 eV at 300 K. The two states' parabolas cross 0.27 eV up, which is the classical barrier to capture without light. Any error in HSE06's gap passes into these energies. This capture is at the level (0/−1), 0.80 eV above the valence-band top and 2.72 eV below the conduction-band bottom. That isn't among the levels above, since the state at a charge of 0 misses being stable by 0.46 eV where it comes nearest. In that state, with one unpaired electron and 88% of the atoms' spin on two O, it has 8 O at 2.28 to 2.38 Å, where Ce had 8 O at 2.35 Å.", "The 4f electrons of Tm are held in the core, so any band edge, level or trapping that they would bring is left out. Much of the conduction-band bottom lies on Ce, whose 4f levels r²SCAN misplaces, so the defect's levels are less sure than usual.", "HSE06 often makes so wide a gap too narrow, by a few tenths of an eV or, in the widest, by over 2 eV, so levels may lie further from one edge or both than is given, and one just inside the true gap may be missed."]}, "run_times": {"this_property": ["Our DFT code, r²SCAN single point (3 atoms, 6×6×6 k-mesh): 2 s on 4 vCPUs (AMD EPYC).", "Our DFT code, HSE06 single point with band energies (3 atoms, 6×6×6 k-mesh, bands at 4 k-points): 15 s on 16 vCPUs (AMD EPYC).", "Our DFT code, r²SCAN single point with band energies (3 atoms, 432 k-points, bands at 4 k-points): 3 s on 4 vCPUs (AMD EPYC).", "Our DFT code, r²SCAN DFPT Γ-point phonons, permittivity and Born charges with their ground state (3 atoms, 7×7×7 k-mesh, 8×8×8 k-mesh for the field's response in a reduced basis, 12×12×12 k-mesh for the sum of the electric susceptibility): 41 s on 4 vCPUs (AMD EPYC).", "pydefect, finite-size charge corrections, 27 runs: 2 to 3 s each on 4 vCPUs, summing to 57 s.", "Its runs, timed or not, include those on the perfect crystal, and the semilocal search for the defect's structures."]}}